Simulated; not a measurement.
{"material": "amorphous Hf₈₈Y₁₂ oxide", "family": "amorphous high-κ oxides", "design": {"base": "Hf", "second": "Y", "second_percent": 12, "third": null, "third_percent": 0, "fourth": null, "fourth_percent": 0, "nitrogen": 0}, "nominal_atomic_percent": {"Hf": 29.93, "O": 65.99, "Y": 4.08}, "method": "One cell of this glass, which learned potentials quenched from the melt and DFT then relaxed. One cell's values scatter about the glass's. Springs kept the hot anions from pairing. So fast a quench leaves more disorder than a real glass has, and the composition may really crystallise or unmix. VASP then calculated the cells in r²SCAN+rVV10 at one k-point, without spin. A learned potential proposes how the ions follow a strain or a field, and directions in which it slides are pinned. That can leave one cell's modulus a fifth too high. The moduli are Voigt's averages, an upper bound. Neighbours are counted within 1.32 times the cation's usual distance to its three nearest anions, and their means are over the cations. The mean bond length averages each kind of bond's median. The formation energy is from the elements' crystals and molecules, with no correction. The electrons' responses are plain r²SCAN's. The spectrum is of independent electrons on a finer mesh, with the empty bands raised by HSE06's shift. Tauc's line is fitted where α is 30,000 to 200,000 per cm, and no gap is given where it ends well below the cells' lowest transitions. The index is at 633 nm, from ε∞ in a finite field, with that spectrum's dispersion.", "check_against_measurements": {"summary": "Against measurements on dense films and bulk glasses of oxides and oxynitrides, this method's mean error, and its root-mean-square error in a change, were: density 1% low and 5% (45 cases); Young's modulus 18% low and 21% (29 cases); index 1% high and 3% (34 cases); dielectric constant κ 3% low and 37% (76 cases); Tauc gap 13% low and 23% (31 cases, and 1 with no value). Over amorphous materials of all sorts, they were 1% high and 2% for 50 bond lengths, and 1% high and 13% for 53 coordination numbers. No formation energy or thermal conductivity was compared.", "properties": {"density": {"bar": "met", "least_change_taken_as_resolved": "12%"}, "Young's modulus": {"bar": "missed, with an error in a change of 21% (23% among films), against a bar of 11% and 64% for predicting no change", "least_change_taken_as_resolved": "26%"}, "refractive index": {"bar": "missed, with an error in a change of 4.1% among films, against a bar of 3.5% and 19% for predicting no change", "least_change_taken_as_resolved": "7%"}, "dielectric constant κ": {"bar": "missed, with an error in a change of 37% (45% among films), against a bar of 15% and 90% for predicting no change", "least_change_taken_as_resolved": "57%"}, "Tauc gap": {"bar": "missed, with an error in a change of 23%, against a bar of 9% and 39% for predicting no change", "least_change_taken_as_resolved": "26%"}, "mean bond length": {"bar": "missed, with an error in a change of 2.7% among films, against a bar of 2% and 22% for predicting no change", "least_change_taken_as_resolved": "4%"}, "mean coordination number": {"bar": "missed, with an error in a change of 13% (15% among films), against a bar of 10% and 69% for predicting no change", "least_change_taken_as_resolved": "17%"}}}, "atoms_in_the_cell": {"Hf": 30, "O": 66, "Y": 4}, "density_g_per_cm3": 8.861, "youngs_modulus_gpa": 156.748, "mean_coordination": 6.235, "mean_bond_length_angstrom": 2.122, "formation_energy_ev_per_atom": -3.744, "bulk_modulus_gpa": 136.445, "shear_modulus_gpa": 59.895, "failures": [], "structure_from_the_learned_potential": {"cubic_cell_side_angstrom": 10.856, "positions_angstrom": {"Hf": [[10.335, 6.156, 10.623], [7.941, 10.216, 9.136], [7.981, 1.753, 6.11], [5.593, 7.402, 8.381], [1.754, 8.034, 1.651], [4.488, 2.356, 7.013], [0.261, 0.629, 7.067], [6.062, 10.073, 5.814], [9.62, 9.332, 4.588], [0.559, 3.255, 5.05], [2.741, 0.18, 1.271], [9.326, 6.018, 3.032], [6.774, 5.449, 0.832], [3.966, 3.089, 2.19], [1.435, 8.052, 6.102], [9.162, 1.349, 3.046], [5.633, 2.172, 10.391], [3.774, 5.468, 4.678], [7.031, 4.214, 8.275], [0.09, 2.934, 0.959], [5.39, 8.516, 0.513], [5.852, 0.398, 2.794], [2.533, 10.826, 4.62], [8.987, 9.335, 1.264], [6.86, 4.39, 4.47], [6.717, 7.671, 3.886], [3.425, 5.695, 10.678], [10.112, 3.576, 8.18], [2.341, 2.004, 9.419], [1.313, 5.22, 2.798]], "O": [[8.661, 8.04, 3.074], [6.199, 7.242, 1.998], [7.09, 0.246, 7.222], [4.2, 0.484, 6.096], [4.735, 4.576, 0.924], [10.686, 8.2, 0.67], [5.123, 8.66, 6.871], [1.522, 1.46, 5.485], [0.5, 4.428, 6.863], [4.172, 1.111, 8.822], [6.808, 0.77, 9.943], [10.094, 10.283, 2.79], [0.322, 1.997, 8.717], [7.461, 8.394, 8.381], [2.059, 9.53, 0.184], [1.801, 8.396, 7.945], [5.862, 6.643, 10.321], [6.618, 5.976, 7.402], [3.564, 1.171, 3.094], [5.259, 3.306, 8.669], [8.614, 6.388, 0.771], [3.705, 1.874, 0.343], [3.609, 7.511, 0.816], [10.291, 7.291, 8.995], [2.133, 9.802, 2.819], [0.611, 9.987, 5.444], [9.243, 2.071, 1.218], [8.223, 2.815, 4.276], [8.284, 2.63, 8.027], [7.321, 9.114, 0.136], [9.047, 0.34, 5.012], [2.46, 6.363, 5.909], [4.854, 9.002, 9.495], [7.707, 8.805, 5.416], [1.491, 6.211, 0.495], [10.607, 4.15, 10.121], [10.426, 4.833, 1.694], [0.08, 2.358, 3.196], [10.284, 7.755, 5.767], [5.792, 2.116, 1.695], [2.983, 9.165, 5.526], [2.546, 4.057, 9.735], [9.751, 10.296, 7.882], [9.495, 10.325, 10.46], [2.882, 6.43, 3.067], [2.282, 4.026, 4.217], [8.855, 5.177, 8.406], [4.696, 10.262, 1.337], [10.034, 2.29, 6.341], [6.548, 3.285, 6.285], [10.627, 4.92, 4.199], [1.278, 1.362, 0.369], [7.568, 4.843, 2.606], [5.001, 3.945, 3.693], [5.62, 6.237, 4.694], [8.135, 6.011, 4.776], [5.609, 9.381, 3.88], [3.792, 6.328, 8.807], [6.392, 0.941, 4.685], [2.099, 3.727, 1.629], [2.626, 2.682, 7.507], [0.358, 7.102, 2.93], [7.0, 3.911, 10.364], [1.702, 0.089, 8.386], [4.128, 4.258, 6.278], [7.687, 10.809, 2.285]], "Y": [[2.544, 4.908, 7.628], [8.753, 7.051, 7.219], [3.574, 9.914, 7.952], [0.384, 9.271, 9.51]]}}, "structure_relaxed_by_dft": {"cubic_cell_side_angstrom": 10.823, "positions_angstrom": {"Hf": [[10.291, 6.139, 10.581], [7.912, 10.189, 9.108], [7.957, 1.739, 6.097], [5.579, 7.368, 8.352], [1.753, 8.011, 1.635], [4.491, 2.344, 6.999], [0.263, 0.637, 7.025], [6.025, 10.044, 5.796], [9.591, 9.302, 4.569], [0.579, 3.25, 5.035], [2.733, 0.177, 1.262], [9.302, 6.007, 3.041], [6.748, 5.43, 0.852], [3.922, 3.081, 2.209], [1.429, 8.014, 6.078], [9.13, 1.35, 3.038], [5.611, 2.176, 10.383], [3.763, 5.448, 4.65], [7.012, 4.196, 8.271], [0.075, 2.919, 0.954], [5.376, 8.489, 0.515], [5.823, 0.405, 2.79], [2.531, 10.773, 4.601], [8.962, 9.306, 1.254], [6.836, 4.383, 4.48], [6.693, 7.653, 3.883], [3.424, 5.678, 10.646], [10.086, 3.57, 8.158], [2.332, 2.001, 9.389], [1.311, 5.206, 2.754]], "O": [[8.622, 8.024, 3.056], [6.166, 7.215, 1.999], [7.045, 0.248, 7.214], [4.175, 0.463, 6.079], [4.714, 4.553, 0.939], [10.655, 8.169, 0.654], [5.1, 8.62, 6.849], [1.527, 1.458, 5.458], [0.508, 4.421, 6.838], [4.166, 1.112, 8.805], [6.799, 0.787, 9.923], [10.068, 10.258, 2.773], [0.326, 1.989, 8.683], [7.441, 8.36, 8.362], [2.068, 9.506, 0.162], [1.807, 8.354, 7.921], [5.835, 6.613, 10.295], [6.608, 5.947, 7.373], [3.559, 1.154, 3.091], [5.224, 3.316, 8.656], [8.571, 6.38, 0.759], [3.681, 1.871, 0.355], [3.597, 7.493, 0.8], [10.279, 7.274, 8.949], [2.12, 9.76, 2.802], [0.623, 9.953, 5.421], [9.183, 2.068, 1.21], [8.198, 2.809, 4.272], [8.266, 2.62, 8.006], [7.3, 9.088, 0.13], [9.031, 0.342, 5.007], [2.442, 6.321, 5.88], [4.858, 8.98, 9.464], [7.68, 8.791, 5.399], [1.485, 6.18, 0.503], [10.597, 4.135, 10.091], [10.376, 4.83, 1.679], [0.081, 2.353, 3.177], [10.249, 7.725, 5.731], [5.766, 2.121, 1.707], [2.981, 9.1, 5.484], [2.547, 4.043, 9.707], [9.709, 10.273, 7.836], [9.471, 10.301, 10.424], [2.878, 6.42, 3.041], [2.308, 3.985, 4.142], [8.832, 5.166, 8.433], [4.688, 10.233, 1.332], [10.009, 2.3, 6.313], [6.519, 3.271, 6.286], [10.616, 4.901, 4.177], [1.256, 1.348, 0.362], [7.548, 4.837, 2.622], [4.998, 3.937, 3.685], [5.603, 6.221, 4.693], [8.117, 6.004, 4.785], [5.575, 9.357, 3.87], [3.782, 6.317, 8.777], [6.377, 0.95, 4.683], [2.069, 3.702, 1.59], [2.618, 2.667, 7.474], [0.35, 7.096, 2.924], [6.972, 3.895, 10.347], [1.693, 0.088, 8.344], [4.116, 4.237, 6.245], [7.657, 10.77, 2.284]], "Y": [[2.547, 4.894, 7.608], [8.73, 7.029, 7.196], [3.558, 9.867, 7.943], [0.388, 9.258, 9.472]]}}, "run_times": ["melt and quench on the learned potential PET-MAD-S 1.6, 6 runs (100 atoms): 3,780 to 5,684 s each on 4 vCPUs (Intel Xeon).", "r²SCAN+rVV10 relaxation in VASP, 6 runs (100 atoms): 290 to 1,684 s each on 16 vCPUs (AMD EPYC, Intel Xeon).", "r²SCAN response to a field in VASP, 4 runs (100 atoms): 1,002 to 2,289 s each on 16 vCPUs (AMD EPYC, Intel Xeon).", "r²SCAN+rVV10 force constants in VASP, 4 runs (100 atoms): 783 to 890 s each on 16 vCPUs (AMD EPYC, Intel Xeon).", "r²SCAN+rVV10 elastic constants in VASP, 6 runs (100 atoms): 756 to 1,644 s each on 16 vCPUs (AMD EPYC, Intel Xeon).", "HSE06 levels in VASP, 4 runs (100 atoms): 243 to 394 s each on 16 vCPUs (AMD EPYC, Intel Xeon).", "r²SCAN optical spectrum in VASP, 4 runs (100 atoms): 603 to 820 s each on 16 vCPUs (AMD EPYC, Intel Xeon)."]}